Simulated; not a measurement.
{"formula": "Ni2Pd2SnSi", "space_group": "P4mm", "property": "Mössbauer parameters", "of": {"nucleus": "119Sn"}, "method": {"name": "r²SCAN", "program": "dft", "known_error": "In our tests its isomer shifts missed 27 measured ones by 0.12 mm/s on average, and its splittings were typically a quarter off, and too large for tin(II)."}, "notes": ["The parameters are for atoms at rest. Velocities are for the γ ray of 23.87 keV. The splitting has the sign of eQVzz, for the excited level's tabulated quadrupole moment Q of −132 mb (Stone, IAEA, INDC(NDS)-0833, 2021).", "The isomer shift is against CaSnO₃ or SnO₂, from the density at the nucleus by a straight line that is fitted to the measured shifts of 27 sites. How well it ranks similar crystals hasn't been tested.", "Spin–orbit coupling is left out, which can move the gradients at and beside Sn. In our tests it moved some heavy elements' by next to nothing, and Bi's in Bi₂Se₃ by over half."], "values": {"sites": {"Sn": {"isomer_shift_mm_per_s": 1.6, "quadrupole_splitting_mm_per_s": 0.64, "Vzz_1e21_V_per_m2": -7.66, "asymmetry": 0, "Vzz_axis": "along c (towards a neighbouring Pd)"}}}, "structure": {"cell": {"a": 3.623, "c": 6.515}, "sites": [["Ni", "2c", 0.5, 0, 0], ["Pd", "1a", 0, 0, 0.3147], ["Pd", "1b", 0.5, 0.5, 0.5716], ["Sn", "1a", 0, 0, 0.7242], ["Si", "1b", 0.5, 0.5, 0.211]], "relaxed_in": "r²SCAN", "starting_structure": "a calculated one from the Open Quantum Materials Database"}, "ground_state": {"method": "r²SCAN", "program": "dft", "energy_above_hull_meV_per_atom": 69, "magnetic_order": "none"}, "notes_on_the_results": {"notes": ["By Löwdin's projections, Sn's valence shell holds 1.42 s and 2.94 p electrons, of which the p orbital along the axis of Vzz holds 1.03 electrons, and the two across it 0.95 each on average. These counts move charge from anions to cations, so they compare only between sites with like neighbours, and to about 0.03 electron. In our tests an imbalance of under 0.2 electron followed the gradient poorly. In a few test crystals an s electron was worth about +3.6 mm/s of shift, and a p electron −0.4."]}, "run_times": {"this_property": ["r²SCAN single point with electric field gradients (6 atoms, 4,608 k-points): 22 s on 16 vCPUs (AMD EPYC).", "r²SCAN single point with electric field gradients (6 atoms, 2,250 k-points): 38 s on 4 vCPUs (AMD EPYC).", "r²SCAN single point (6 atoms, 980 k-points): 23 s on 4 vCPUs (AMD EPYC).", "Together these used 9.9 vCPU-minutes."]}}